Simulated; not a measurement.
{"material": "RhBi on AlN(0001)", "family": "contacts to nitride semiconductors", "design": {"semiconductor": "AlN", "face": "(0001)", "contact": "RhBi"}, "name": "RhBi on AlN(0001)", "semiconductor": "AlN", "semiconductor_face": "(0001)", "contact": "RhBi", "contact_structure": "relaxed from COD 9008914", "contact_space_group": "P6_3/mmc", "spin": "none, so any magnetic order is left out", "terminating_element": null, "segregated_element": null, "method": "Periodic cells of alternating semiconductor and contact, each with two interfaces and its own orientation of the contact, which takes the strain. The learned potential PET-MAD chose each cell's endings and arrangement. Our DFT code then relaxed all but the semiconductor's middle in r²SCAN (PAW, 480 eV). A barrier joins r²SCAN's Fermi level to the bulk's HSE06 band edges through the electrostatic potential in that middle, with spin–orbit coupling in the valence edge. It is the named face's, and the interface energy is the mean of that face's and the opposite one's. The interface energy is against the bulk semiconductor and the strained contact, whose strain energy is the learned potential's, at the chemical potentials given, which are in the middle of any range that is left free, and against the pure element for any added atoms. That with no reservoir has each cell at the potentials that favour it least, of those that the two crystals allow. A relaxation has settled once its forces are under 0.12 eV/Å and the next step promises under 0.03 eV, or once they are under 0.35 eV/Å and two steps have gained under 0.03 eV.", "check_against_measurements": {"summary": "This method failed its comparison with measurements on such contacts. Against published electron barriers of 13 contacts on GaN and AlN, it was 1.16 eV off (root mean square), though studies of n-type and p-type layers differ by more than that among themselves. Within one study, the difference between two contacts was 1.00 eV off, which is worse than the 0.42 eV of predicting none. AlGaN₂, BN, most compounds and interface energies are unchecked. That comparison came before the search was made to favour stoichiometric faces, and a rerun of most of its cases was still worse than predicting none. The calculated gaps of GaN and AlN are 3.15 and 5.61 eV, against a measured 3.43 (Liu et al., MRS Proceedings) and 6.02 (Physical Review B 82, 075208, 2010). So these values are this method's, and aren't known to be a real contact's.", "properties": {}}, "notes": ["with one cell, the barrier is that of the arrangement found, and another search could give a different one", "on this polar face the barrier is rough, as the potential's slope in the semiconductor's middle is followed in a straight line to the face", "every interface is clean and at 0 K; the search lets the outer 3 to 4 Å of each crystal mix, which for a reactive metal can take up most or all of the contact, as that may be only 11 Å thick", "the search is short and can miss the lowest arrangement, and the barriers have no image lowering or band bending", "the k-mesh is shifted to leave out the zone's centre, so states at a band's very edge aren't sampled; a negative barrier means that the Fermi level lies in the band, and its size is rough", "VASP supplied the band edges' small steps from the k-mesh to the true extrema, and the spin–orbit shift", "in choosing the cells, any more or less N than a stoichiometric face has was priced at whichever end of the semiconductor's range of chemical potentials favours it least", "the search could add or remove outer atoms, so the element that meets the contact needn't be the one that usually ends this face"], "electron_barrier_eV": 1.94, "hole_barrier_eV": 3.66, "hse06_band_gap_eV": 5.61, "interface_energy_J_per_m2": 2.28, "interface_energy_with_no_reservoir_J_per_m2": 2.3, "values_are": "means over the cells", "cells_without_a_result": 0, "barrier_standard_error_eV": 0.27, "barrier_standard_error_is": "from the 0.27 eV by which such a contact's cells usually scatter", "chemical_potentials_against_the_elements_eV": {"Al": -1.63, "N": -1.63, "Rh": -0.19, "Bi": -0.19}, "cells": [{"contact_face": "(0001)", "contact_strains_percent": [-0.5, -0.5], "area_angstrom2": 58.5, "formula": "Al63Bi24N63Rh25", "electron_barrier_eV": 1.94, "hole_barrier_eV": 3.66, "interface_energy_J_per_m2": 2.28, "rough_electron_barrier_at_the_opposite_face_eV": 3.81, "k_mesh": [4, 4, 1], "largest_force_eV_per_angstrom": 0.028, "relaxation_settled": true, "thickest_mixed_layer_angstrom": 0.0, "contact_atoms": 49, "contact_atoms_over_3.6_angstrom_from_the_semiconductors": 37, "structure_from_the_learned_potential": {"lattice_angstrom": [[-1.553, 8.069, 0.0], [-6.212, -5.38, 0.0], [-0.79, -2.234, 40.277]], "species": ["Bi", "Bi", "Bi", "Bi", "Rh", "Rh", "Rh", "Rh", "Bi", "Bi", "Bi", "Rh", "Bi", "N", "N", "N", "N", "N", "N", "N", "Al", "Al", "Al", "Al", "Al", "Al", "Al", "N", "N", "N", "N", "N", "N", "N", "Al", "Al", "Al", "Al", "Al", "Al", "Al", "N", "N", "N", "N", "N", "N", "N", "Al", "Al", "Al", "Al", "Al", "Al", "Al", "N", "N", "N", "N", "N", "N", "N", "Al", "Al", "Al", "Al", "Al", "Al", "Al", "N", "N", "N", "N", "N", "N", "N", "Al", "Al", "Al", "Al", "Al", "Al", "Al", "N", "N", "N", "N", "N", "N", "N", "Al", "Al", "Al", "Al", "Al", "Al", "Al", "N", "N", "N", "N", "N", "N", "N", "Al", "Al", "Al", "Al", "Al", "Al", "Al", "N", "N", "N", "N", "N", "N", "N", "Al", "Al", "Al", "Al", "Al", "Al", "Al", "N", "N", "N", "N", "N", "N", "N", "Al", "Al", "Al", "Al", "Al", "Al", "Al", "Rh", "Rh", "Rh", "Rh", "Bi", "Bi", "Bi", "Bi", "Rh", "Rh", "Rh", "Rh", "Bi", "Bi", "Bi", "Bi", "Rh", "Rh", "Rh", "Rh", "Bi", "Bi", "Bi", "Bi", "Rh", "Rh", "Rh", "Rh", "Bi", "Bi", "Bi", "Bi", "Rh", "Rh", "Rh", "Rh"], "cartesian_positions_angstrom": [[-0.792, 4.031, -15.469], [-4.638, 5.352, -15.467], [-3.857, 1.36, -15.468], [-7.751, 2.681, -15.194], [-4.653, -0.901, -14.074], [-1.719, 2.005, -13.892], [-2.422, 5.551, -13.883], [-5.146, 3.183, -13.886], [-5.122, -3.031, -12.521], [-2.578, -0.239, -12.519], [-6.266, 0.566, -12.519], [-7.76, 2.686, -12.45], [-3.093, 3.578, -12.096], [-3.081, -0.025, -10.257], [-4.691, -2.706, -10.257], [-6.208, 0.028, -10.255], [-7.766, 2.685, -10.245], [-3.117, 5.302, -10.178], [-1.615, 2.733, -10.181], [-4.592, 2.714, -10.177], [-4.659, -0.901, -9.71], [-6.28, -3.597, -9.698], [-1.515, -0.956, -9.696], [-6.185, 1.85, -9.696], [-4.677, 4.479, -9.613], [-3.101, 1.773, -9.612], [-1.545, 4.495, -9.611], [-4.658, -0.898, -7.801], [-6.223, -3.586, -7.782], [-1.549, -0.908, -7.78], [-6.206, 1.8, -7.78], [-4.679, 4.492, -7.725], [-3.105, 1.769, -7.724], [-1.534, 4.492, -7.724], [-0.0, -0.001, -7.188], [-3.101, -0.022, -7.17], [-4.679, -2.686, -7.171], [-6.197, 0.013, -7.17], [-4.66, 2.688, -7.171], [-1.553, 2.687, -7.17], [-3.106, 5.379, -7.17], [-4.668, -2.687, -5.272], [-6.204, 0.003, -5.272], [-3.106, -0.011, -5.272], [-4.66, 2.689, -5.27], [0.0, -0.001, -5.281], [-1.553, 2.687, -5.269], [-3.105, 5.379, -5.269], [-6.215, -3.589, -4.682], [-1.551, 4.482, -4.686], [-4.659, -0.898, -4.677], [-6.212, 1.795, -4.682], [-1.55, -0.9, -4.682], [-3.107, 1.789, -4.686], [-4.661, 4.484, -4.687], [-6.212, -3.586, -2.781], [-1.553, 4.483, -2.781], [-4.659, -0.897, -2.781], [-6.212, 1.793, -2.781], [-1.553, -0.897, -2.781], [-3.106, 1.793, -2.781], [-4.659, 4.483, -2.781], [-4.659, -2.69, -2.193], [-6.212, 0.0, -2.193], [-3.106, 0.0, -2.193], [-4.659, 2.69, -2.193], [0.0, 0.0, -2.193], [-1.553, 2.69, -2.193], [-3.106, 5.38, -2.193], [-4.659, -2.69, -0.294], [-6.212, 0.0, -0.294], [-3.106, 0.0, -0.294], [-4.659, 2.69, -0.294], [0.0, 0.0, -0.294], [-1.553, 2.69, -0.294], [-3.106, 5.38, -0.294], [-6.212, -3.586, 0.294], [-1.553, 4.483, 0.294], [-4.659, -0.897, 0.294], [-6.212, 1.793, 0.294], [-1.553, -0.897, 0.294], [-3.106, 1.793, 0.294], [-4.659, 4.483, 0.294], [-6.212, -3.586, 2.193], [-1.553, 4.483, 2.193], [-4.659, -0.897, 2.193], [-6.212, 1.793, 2.193], [-1.553, -0.897, 2.193], [-3.106, 1.793, 2.193], [-4.659, 4.483, 2.193], [-4.659, -2.69, 2.781], [-6.212, 0.0, 2.781], [-3.106, 0.0, 2.781], [-4.659, 2.69, 2.781], [0.0, 0.0, 2.781], [-1.553, 2.69, 2.781], [-3.106, 5.38, 2.781], [-4.654, -2.688, 4.695], [-6.213, -0.005, 4.695], [-3.11, 0.003, 4.695], [-4.654, 2.693, 4.694], [0.0, 0.0, 4.697], [-1.558, 2.693, 4.694], [-3.106, 5.374, 4.694], [-6.214, -3.576, 5.247], [-1.554, 4.483, 5.268], [-4.659, -0.896, 5.262], [-6.202, 1.791, 5.247], [-1.56, -0.903, 5.247], [-3.106, 1.794, 5.268], [-4.658, 4.483, 5.268], [-6.194, 1.793, 7.157], [-1.562, -0.909, 7.157], [-6.219, -3.569, 7.157], [-4.658, -0.895, 7.196], [-4.662, 4.484, 7.204], [-3.103, 1.792, 7.204], [-1.551, 4.487, 7.205], [-6.211, -5.378, 7.648], [-6.206, 0.017, 7.735], [-4.674, -2.691, 7.735], [-3.095, -0.011, 7.734], [-4.661, 2.689, 7.752], [-1.549, 2.69, 7.754], [-3.106, 5.384, 7.752], [-0.0, 0.001, 9.512], [-6.197, 0.039, 9.676], [-4.7, -2.695, 9.676], [-3.081, -0.032, 9.675], [-4.655, 2.704, 9.713], [-3.097, 5.371, 9.714], [-1.566, 2.688, 9.716], [-1.529, 4.486, 10.229], [-4.672, 4.505, 10.23], [-3.119, 1.772, 10.228], [-4.659, -0.896, 10.272], [-6.265, 1.882, 10.27], [-1.451, -0.893, 10.271], [-6.262, -3.674, 10.274], [-6.286, 0.149, 12.014], [-4.741, -2.827, 12.016], [-2.946, -0.005, 12.015], [-0.001, 0.006, 12.488], [-2.614, 5.718, 13.209], [-5.201, 2.945, 13.214], [-1.511, 2.089, 13.221], [-4.66, -0.896, 13.901], [-6.494, 0.892, 14.735], [-5.297, -3.374, 14.737], [-2.195, -0.213, 14.739], [-3.108, 3.587, 14.964], [0.001, 0.001, 16.312], [-3.069, -2.69, 16.295], [-0.794, 4.006, 16.295], [-3.896, 1.376, 16.3], [-2.342, -0.449, 17.676], [-5.421, -3.12, 17.672], [-3.101, 3.596, 17.78], [-6.208, 0.881, 17.674], [-1.555, 1.782, 19.133], [-4.66, -0.894, 19.14], [-2.321, 5.833, 19.16], [-5.443, 3.142, 19.132], [-2.343, -0.439, 20.559], [-5.445, -3.139, 20.547], [-3.116, 3.563, 20.589], [-6.192, 0.908, 20.558], [-0.003, -0.003, 21.977], [-3.108, -2.692, 21.977], [-0.779, 4.04, 21.977], [-3.88, 1.342, 22.072], [-2.281, -0.512, 23.434], [-5.439, -3.137, 23.392], [-3.078, 3.664, 23.445], [-6.29, 0.888, 23.432]]}, "structure_relaxed_in_r2scan": {"lattice_angstrom": [[-1.553, 8.069, 0.0], [-6.212, -5.38, 0.0], [-0.749, -2.244, 40.207]], "species": ["Bi", "Bi", "Bi", "Bi", "Rh", "Rh", "Rh", "Rh", "Bi", "Bi", "Bi", "Rh", "Bi", "N", "N", "N", "N", "N", "N", "N", "Al", "Al", "Al", "Al", "Al", "Al", "Al", "N", "N", "N", "N", "N", "N", "N", "Al", "Al", "Al", "Al", "Al", "Al", "Al", "N", "N", "N", "N", "N", "N", "N", "Al", "Al", "Al", "Al", "Al", "Al", "Al", "N", "N", "N", "N", "N", "N", "N", "Al", "Al", "Al", "Al", "Al", "Al", "Al", "N", "N", "N", "N", "N", "N", "N", "Al", "Al", "Al", "Al", "Al", "Al", "Al", "N", "N", "N", "N", "N", "N", "N", "Al", "Al", "Al", "Al", "Al", "Al", "Al", "N", "N", "N", "N", "N", "N", "N", "Al", "Al", "Al", "Al", "Al", "Al", "Al", "N", "N", "N", "N", "N", "N", "N", "Al", "Al", "Al", "Al", "Al", "Al", "Al", "N", "N", "N", "N", "N", "N", "N", "Al", "Al", "Al", "Al", "Al", "Al", "Al", "Rh", "Rh", "Rh", "Rh", "Bi", "Bi", "Bi", "Bi", "Rh", "Rh", "Rh", "Rh", "Bi", "Bi", "Bi", "Bi", "Rh", "Rh", "Rh", "Rh", "Bi", "Bi", "Bi", "Bi", "Rh", "Rh", "Rh", "Rh", "Bi", "Bi", "Bi", "Bi", "Rh", "Rh", "Rh", "Rh"], "cartesian_positions_angstrom": [[-0.808, 4.024, -15.424], [-4.671, 5.381, -15.46], [-3.914, 1.346, -15.464], [-7.779, 2.702, -15.128], [-4.667, -0.885, -14.034], [-1.811, 1.972, -13.86], [-2.436, 5.551, -13.849], [-5.135, 3.244, -13.861], [-5.129, -3.026, -12.508], [-2.577, -0.257, -12.503], [-6.3, 0.563, -12.509], [-7.765, 2.697, -12.419], [-3.11, 3.568, -12.111], [-3.074, -0.027, -10.255], [-4.695, -2.705, -10.257], [-6.208, 0.04, -10.259], [-7.764, 2.69, -10.212], [-3.117, 5.314, -10.159], [-1.605, 2.734, -10.159], [-4.591, 2.714, -10.161], [-4.66, -0.897, -9.722], [-6.277, -3.591, -9.679], [-1.515, -0.952, -9.675], [-6.181, 1.853, -9.681], [-4.675, 4.483, -9.614], [-3.094, 1.777, -9.612], [-1.547, 4.5, -9.613], [-4.658, -0.896, -7.797], [-6.216, -3.585, -7.761], [-1.55, -0.901, -7.758], [-6.207, 1.796, -7.762], [-4.679, 4.494, -7.714], [-3.104, 1.769, -7.713], [-1.532, 4.495, -7.714], [0.002, 0.0, -7.183], [-3.103, -0.019, -7.168], [-4.675, -2.683, -7.169], [-6.196, 0.011, -7.168], [-4.659, 2.689, -7.174], [-1.551, 2.689, -7.174], [-3.105, 5.38, -7.174], [-4.666, -2.684, -5.264], [-6.202, 0.004, -5.264], [-3.107, -0.01, -5.263], [-4.659, 2.69, -5.264], [0.001, -0.0, -5.272], [-1.553, 2.688, -5.264], [-3.104, 5.38, -5.264], [-6.214, -3.587, -4.686], [-1.55, 4.483, -4.692], [-4.658, -0.897, -4.678], [-6.21, 1.796, -4.686], [-1.55, -0.899, -4.687], [-3.106, 1.791, -4.692], [-4.66, 4.485, -4.692], [-6.212, -3.586, -2.781], [-1.553, 4.483, -2.781], [-4.659, -0.897, -2.781], [-6.212, 1.793, -2.781], [-1.553, -0.897, -2.781], [-3.106, 1.793, -2.781], [-4.659, 4.483, -2.781], [-4.659, -2.69, -2.193], [-6.212, 0.0, -2.193], [-3.106, 0.0, -2.193], [-4.659, 2.69, -2.193], [0.0, 0.0, -2.193], [-1.553, 2.69, -2.193], [-3.106, 5.38, -2.193], [-4.659, -2.69, -0.294], [-6.212, 0.0, -0.294], [-3.106, 0.0, -0.294], [-4.659, 2.69, -0.294], [0.0, 0.0, -0.294], [-1.553, 2.69, -0.294], [-3.106, 5.38, -0.294], [-6.212, -3.586, 0.294], [-1.553, 4.483, 0.294], [-4.659, -0.897, 0.294], [-6.212, 1.793, 0.294], [-1.553, -0.897, 0.294], [-3.106, 1.793, 0.294], [-4.659, 4.483, 0.294], [-6.212, -3.586, 2.193], [-1.553, 4.483, 2.193], [-4.659, -0.897, 2.193], [-6.212, 1.793, 2.193], [-1.553, -0.897, 2.193], [-3.106, 1.793, 2.193], [-4.659, 4.483, 2.193], [-4.659, -2.69, 2.781], [-6.212, 0.0, 2.781], [-3.106, 0.0, 2.781], [-4.659, 2.69, 2.781], [0.0, 0.0, 2.781], [-1.553, 2.69, 2.781], [-3.106, 5.38, 2.781], [-4.654, -2.687, 4.689], [-6.213, -0.007, 4.689], [-3.112, 0.002, 4.689], [-4.655, 2.694, 4.686], [-0.002, -0.001, 4.691], [-1.56, 2.692, 4.687], [-3.106, 5.373, 4.686], [-6.215, -3.575, 5.251], [-1.555, 4.482, 5.276], [-4.66, -0.897, 5.277], [-6.202, 1.789, 5.251], [-1.564, -0.905, 5.253], [-3.108, 1.794, 5.275], [-4.659, 4.483, 5.276], [-6.194, 1.789, 7.145], [-1.568, -0.914, 7.149], [-6.221, -3.568, 7.146], [-4.66, -0.897, 7.2], [-4.664, 4.485, 7.195], [-3.108, 1.789, 7.193], [-1.552, 4.486, 7.194], [-6.214, -5.381, 7.651], [-6.212, 0.017, 7.76], [-4.676, -2.698, 7.762], [-3.093, -0.009, 7.764], [-4.663, 2.691, 7.774], [-1.555, 2.687, 7.773], [-3.106, 5.38, 7.781], [-0.002, -0.004, 9.485], [-6.202, 0.04, 9.673], [-4.702, -2.703, 9.675], [-3.076, -0.026, 9.678], [-4.664, 2.715, 9.697], [-3.086, 5.365, 9.711], [-1.576, 2.677, 9.695], [-1.525, 4.464, 10.276], [-4.664, 4.511, 10.285], [-3.136, 1.785, 10.279], [-4.66, -0.896, 10.254], [-6.276, 1.898, 10.285], [-1.428, -0.897, 10.295], [-6.279, -3.698, 10.283], [-6.261, 0.137, 11.986], [-4.781, -2.781, 11.98], [-2.967, -0.028, 11.978], [-0.009, -0.016, 12.497], [-2.587, 5.732, 13.272], [-5.194, 2.967, 13.173], [-1.505, 2.106, 13.176], [-4.642, -0.892, 13.901], [-6.462, 0.915, 14.734], [-5.279, -3.395, 14.738], [-2.174, -0.148, 14.732], [-3.141, 3.566, 14.99], [0.016, 0.009, 16.34], [-3.066, -2.669, 16.272], [-0.803, 4.014, 16.226], [-3.891, 1.378, 16.325], [-2.321, -0.437, 17.682], [-5.424, -3.055, 17.656], [-3.085, 3.643, 17.797], [-6.211, 0.846, 17.674], [-1.545, 1.796, 19.11], [-4.642, -0.88, 19.137], [-2.303, 5.852, 19.191], [-5.446, 3.145, 19.079], [-2.36, -0.408, 20.573], [-5.43, -3.149, 20.512], [-3.128, 3.532, 20.582], [-6.132, 0.924, 20.575], [-0.001, -0.004, 21.947], [-3.099, -2.697, 21.948], [-0.772, 4.036, 21.921], [-3.87, 1.345, 22.107], [-2.259, -0.554, 23.443], [-5.44, -3.146, 23.339], [-3.037, 3.698, 23.45], [-6.337, 0.865, 23.441]]}}], "run_times": ["structure search with the learned potential PET-MAD (175 atoms): 613 s on 16 vCPUs (Intel Xeon).", "r²SCAN relaxation in our DFT code (175 atoms): 511 s on 16 vCPUs (Intel Xeon).", "r²SCAN single point in our DFT code (175 atoms): 980 s on 16 vCPUs (Intel Xeon)."]}